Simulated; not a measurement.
{"formula": "Y10Sn3Te3", "space_group": "P-62m", "property": "a calculation that gave no result", "of": {"calculation": "magnetocrystalline anisotropy", "settings": {"functional": "r2SCAN", "self-consistent": false}}, "method": {"name": "magnetocrystalline anisotropy, for the crystal as relaxed in r²SCAN", "program": "dft"}, "caution": "The crystal's structure or ground state is in some doubt; see the notes after the results.", "structure": {"cell": {"a": 9.021, "c": 6.341}, "sites": [["Y", "3f", 0.2471, 0, 0], ["Y", "3g", 0.7514, 0, 0.5], ["Y", "4h", "1/3", "2/3", 0.2489], ["Sn", "3f", 0.6118, 0, 0], ["Te", "3g", 0.3858, 0, 0.5]], "relaxed_in": "r²SCAN", "starting_structure": "a calculated one from the Alexandria database"}, "ground_state": {"method": "r²SCAN", "program": "dft", "energy_above_hull_meV_per_atom": 36, "magnetic_order": "ferromagnetic"}, "notes_on_the_results": {"notes": ["The anisotropy is not settled, since the spins' response to spin–orbit coupling could not be solved.", "The remaining notes are on the crystal's structure and ground state.", "DFT often gives a metal weak moments that the real one lacks, so this one's may not be real."]}, "run_times": {"this_calculation": ["r²SCAN single point with force-theorem magnetic anisotropy, stopped by an error (16 atoms, 96 k-points, spin-polarised): 2.2 min on 16 vCPUs (AMD EPYC)."]}}